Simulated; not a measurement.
{"material": "amorphous SiO₂/largely crystalline HfO₂ with an oxide layer of 75% Tl and 25% Al", "family": "dipole layers between amorphous silica and largely crystalline hafnia", "design": {"dopant": "Al", "codopant": "Tl", "share": 75}, "added_cations_1e14_per_cm2": {"Al": 1.81, "Tl": 5.44}, "method": "Learned potentials made this structure. NEP89 quenched the two films, and PET-MAD relaxed them, and then, with every mass set to 25 u, melted the middle of the stack at 5000 K, held it at 3200 K for 4.5 ps, cooled it to 1400 K in 9 ps and then to 100 K, and relaxed it. r²SCAN at 500 eV (PAW, Γ point, dipole correction) then relaxed it for up to 12 steps, towards 0.12 eV/Å. Atoms tagged 0 stayed where the potentials put them, and those tagged 2 moved as one body. The undoped stacks' and crystalline oxides' values were calculated beforehand in the DFT code, with the same PAW files. A threshold shift is the vacuum step of a blank, which is the same stack with a layer of HfO₂, less this stack's.", "check_against_measurements": "This method missed its check: for six elements, differences between mean shifts were 0.32 V off, where 0.25 was allowed and predicting no change gives 0.44. That supports a large change's direction, and not its size. The other quantities are unchecked. Measured with Al alone, in other stacks: +40 mV for each 10¹⁴/cm² (Suarez-Segovia et al., IEEE Electron Device Letters), and +0.12 V for 0.56 nm of its oxide (Zheng et al., IEEE Transactions on Electron Devices, 2022). No measured shift was compared for Tl.", "limits": "There is no silicon channel, gate metal or fixed charge, and the layer was put at the interface by hand. The potentials have no explicit long-range electrostatics. PET-MAD's energies favour large dipoles more than r²SCAN's do, so it probably exaggerates differences between layers. The slab's free faces can set its gap. The melt's height is fixed by an assumed volume for each oxide, which the added thickness mostly repeats.", "note": "This is one small glass. Its step scatters from glass to glass by 0.6 to 1.2 V, depending on the layer, so only the mean of many is a prediction. A state's shares are as the DFT code divides it among the atoms, and another division would give other shares.", "zero_of_the_shifts": "The blank only adds HfO₂ to HfO₂, which should shift nothing, yet its vacuum step lies 0.26 ± 0.05 V from that of the stack with no layer, for an unknown cause. So the zero of these shifts is unsure by about that much, and those from the blank were mostly more negative than the measured ones.", "threshold_shift_of_all_cells_V": {"mean": -1.077, "standard_error": 0.091, "cells": 123, "mean_from_the_stack_with_no_layer": -0.815}, "r2SCAN": {"vacuum_step_hafnia_less_silica_eV": -0.539, "slab_gap_eV": 3.546, "highest_filled_state_shares": {"O": 0.58, "Si": 0.02, "Hf": 0.01, "Tl": 0.38, "Al": 0.0}, "lowest_empty_state_shares": {"O": 0.36, "Si": 0.01, "Hf": 0.09, "Tl": 0.53, "Al": 0.01}, "threshold_shift_V": -0.009, "largest_force_left_eV_per_angstrom": 0.118, "dopants": {"Al": {"effective_coordination_number": 3.91, "oxygen_bond_angstrom": 1.774, "share_of_its_oxygens_on_Si": 0.5, "share_of_its_oxygens_on_Hf": 0.62}, "Tl": {"effective_coordination_number": 4.29, "oxygen_bond_angstrom": 2.706, "share_of_its_oxygens_on_Si": 0.35, "share_of_its_oxygens_on_Hf": 0.7}}, "Si_O_Si_bridges": 44, "oxygens_on_one_Si": 8, "O_O_bonds": 0}, "structure_from_the_learned_potentials": {"cell_angstrom": [10.5, 10.5, 29.0], "elements": "O O Si Si O O O O O Si O O O Si Si Si O O Si O Si O O Si O Si O Si O O O O O O O Si Si O Si O Si Si Si O O O Si Si O Si O O O O Si O O Si O O O O O O Si O O O O O Si O Hf O O O O Hf Hf Hf O O O O O Hf O Hf O Hf O O O O Hf Hf O O Hf O O O Hf Hf Hf O O O O Hf O O Hf O O Hf Hf O O O O O O O O Hf O Hf O O O O Hf O O O Hf Hf O Hf O O Hf O Tl O Tl O Al O O Al O Tl O Tl Tl Tl", "tags": "01011100010100111110101100111011011000000010000101000001101110110101001122121222111121212111222212121112122211222112112212211112111212212221121211111111111111", "positions_angstrom": [[4.548, 9.423, 6.267], [9.814, 3.407, 9.392], [1.286, 8.733, 8.876], [0.665, 2.539, 9.746], [4.162, 1.24, 13.973], [3.402, 0.613, 10.373], [8.358, 1.677, 8.438], [8.595, 7.397, 7.731], [8.01, 4.345, 7.543], [3.947, 6.422, 10.209], [7.079, 8.586, 5.778], [9.363, 3.056, 13.674], [4.397, 6.359, 8.654], [4.321, 5.8, 7.158], [5.276, 8.392, 11.918], [3.468, 10.32, 13.759], [9.043, 9.028, 9.896], [7.999, 5.384, 12.817], [9.231, 7.222, 15.202], [0.946, 1.65, 8.42], [9.374, 7.556, 9.114], [2.76, 8.645, 8.189], [5.91, 1.252, 9.661], [4.424, 4.124, 11.953], [8.089, 6.135, 5.551], [7.242, 4.876, 6.198], [6.532, 8.938, 10.993], [4.357, 1.763, 9.758], [4.621, 9.396, 12.983], [6.336, 0.711, 5.296], [4.193, 7.895, 10.841], [2.389, 6.1, 10.52], [6.229, 2.314, 7.335], [5.916, 7.165, 12.797], [2.847, 4.34, 12.392], [0.662, 1.818, 6.809], [0.393, 9.435, 6.202], [3.767, 2.085, 8.269], [6.037, 2.273, 5.737], [2.039, 2.406, 6.233], [8.977, 3.139, 8.006], [6.831, 1.205, 8.335], [2.002, 0.241, 11.079], [0.237, 0.528, 5.903], [6.647, 10.227, 7.714], [4.456, 2.57, 5.596], [3.451, 2.866, 6.852], [7.999, 8.251, 10.883], [1.895, 8.942, 5.76], [1.727, 4.82, 11.288], [9.952, 2.892, 6.724], [6.951, 3.549, 5.226], [3.434, 4.455, 7.134], [9.718, 8.455, 5.608], [8.378, 7.651, 6.143], [4.455, 2.9, 10.872], [1.728, 3.684, 10.106], [3.227, 8.516, 6.615], [0.853, 1.426, 10.951], [9.961, 5.815, 14.682], [2.216, 10.377, 12.65], [3.613, 6.975, 6.287], [5.281, 3.865, 13.251], [4.871, 5.381, 11.022], [6.135, 9.835, 6.217], [8.344, 6.792, 10.154], [0.512, 7.299, 9.053], [8.412, 7.986, 12.427], [0.296, 9.447, 7.815], [5.799, 5.492, 6.592], [7.462, 6.831, 13.139], [1.406, 9.45, 10.305], [1.587, 0.172, 22.245], [5.421, 8.927, 21.765], [9.495, 7.262, 19.794], [0.218, 0.176, 23.717], [4.218, 7.313, 19.654], [9.424, 1.922, 23.345], [1.586, 7.173, 22.243], [9.424, 8.921, 23.347], [0.585, 1.05, 17.739], [8.491, 3.658, 16.406], [9.359, 9.086, 18.003], [6.604, 0.063, 20.066], [5.467, 7.176, 23.724], [8.04, 7.287, 18.448], [8.278, 0.172, 23.773], [5.459, 5.567, 19.647], [2.698, 1.922, 21.961], [0.164, 5.487, 19.73], [3.894, 4.965, 18.579], [9.466, 0.064, 19.962], [0.219, 7.175, 23.718], [8.278, 3.673, 23.772], [4.171, 8.921, 23.348], [6.835, 7.173, 22.25], [6.705, 5.628, 18.023], [0.171, 5.428, 21.76], [0.059, 10.011, 16.494], [7.946, 1.923, 21.961], [1.073, 5.629, 17.881], [8.874, 2.245, 18.99], [7.524, 3.503, 18.254], [1.586, 3.673, 22.244], [5.408, 8.993, 19.517], [8.278, 7.172, 23.774], [5.467, 0.174, 23.722], [7.947, 5.424, 21.96], [8.726, 0.61, 16.475], [0.27, 1.709, 19.581], [7.949, 8.922, 21.961], [5.467, 3.674, 23.724], [4.17, 5.422, 23.35], [1.504, 8.898, 17.675], [1.044, 3.635, 20.045], [4.171, 1.921, 23.35], [10.086, 4.923, 16.672], [6.709, 7.238, 20.096], [0.172, 8.927, 21.761], [5.42, 5.427, 21.766], [4.214, 9.787, 18.111], [0.218, 3.674, 23.716], [3.026, 3.673, 23.772], [6.852, 8.898, 18.074], [1.496, 7.14, 20.03], [8.017, 0.327, 18.535], [6.535, 3.854, 20.034], [6.836, 0.172, 22.25], [1.497, 0.116, 20.148], [6.599, 1.788, 17.827], [9.168, 4.886, 18.593], [3.026, 0.172, 23.772], [0.278, 9.004, 19.567], [0.171, 1.927, 21.759], [2.7, 8.923, 21.957], [3.574, 7.391, 16.775], [9.423, 5.422, 23.346], [6.835, 3.673, 22.25], [5.42, 1.928, 21.766], [9.706, 2.213, 15.398], [9.061, 6.772, 16.752], [3.025, 7.172, 23.771], [2.813, 6.599, 18.38], [2.698, 5.423, 21.959], [9.816, 10.37, 12.883], [0.629, 3.449, 15.958], [4.276, 1.926, 19.342], [3.037, 9.692, 15.206], [3.136, 9.102, 16.873], [0.324, 5.018, 12.003], [10.049, 8.563, 15.061], [9.575, 4.717, 13.175], [7.68, 7.248, 14.702], [3.286, 3.147, 15.087], [0.408, 0.701, 14.928], [6.039, 0.056, 15.883], [5.29, 5.842, 15.644], [6.48, 1.879, 12.963]]}, "structure_after_r2SCAN": {"cell_angstrom": [10.5, 10.5, 29.0], "elements": "O O Si Si O O O O O Si O O O Si Si Si O O Si O Si O O Si O Si O Si O O O O O O O Si Si O Si O Si Si Si O O O Si Si O Si O O O O Si O O Si O O O O O O Si O O O O O Si O Hf O O O O Hf Hf Hf O O O O O Hf O Hf O Hf O O O O Hf Hf O O Hf O O O Hf Hf Hf O O O O Hf O O Hf O O Hf Hf O O O O O O O O Hf O Hf O O O O Hf O O O Hf Hf O Hf O O Hf O Tl O Tl O Al O O Al O Tl O Tl Tl Tl", "tags": "01011100010100111110101100111011011000000010000101000001101110110101001122121222111121212111222212121112122211222112112212211112111212212221121211111111111111", "positions_angstrom": [[4.548, 9.423, 6.267], [9.824, 3.401, 9.388], [1.286, 8.733, 8.876], [0.689, 2.555, 9.744], [4.193, 1.342, 13.755], [3.431, 0.62, 10.369], [8.358, 1.677, 8.438], [8.595, 7.397, 7.731], [8.01, 4.345, 7.543], [4.05, 6.442, 10.232], [7.079, 8.586, 5.778], [9.682, 3.19, 13.657], [4.397, 6.359, 8.654], [4.321, 5.8, 7.158], [5.406, 8.418, 12.005], [3.542, 10.398, 13.719], [9.073, 9.078, 9.836], [8.197, 5.538, 12.998], [9.738, 7.448, 15.129], [0.946, 1.65, 8.42], [9.378, 7.577, 9.109], [2.76, 8.645, 8.189], [5.916, 1.258, 9.658], [4.46, 4.136, 11.96], [8.089, 6.135, 5.551], [7.242, 4.876, 6.198], [6.624, 9.018, 11.063], [4.368, 1.78, 9.756], [4.692, 9.409, 13.038], [6.336, 0.711, 5.296], [4.355, 7.882, 10.91], [2.482, 6.148, 10.485], [6.229, 2.314, 7.335], [6.162, 7.297, 12.945], [2.881, 4.373, 12.347], [0.662, 1.818, 6.809], [0.393, 9.435, 6.202], [3.767, 2.085, 8.269], [6.037, 2.273, 5.737], [2.039, 2.406, 6.233], [8.977, 3.139, 8.006], [6.831, 1.205, 8.335], [2.038, 0.237, 11.074], [0.237, 0.528, 5.903], [6.647, 10.227, 7.714], [4.456, 2.57, 5.596], [3.451, 2.866, 6.852], [8.079, 8.333, 10.89], [1.895, 8.942, 5.76], [1.796, 4.868, 11.224], [9.952, 2.892, 6.724], [6.951, 3.549, 5.226], [3.434, 4.455, 7.134], [9.718, 8.455, 5.608], [8.378, 7.651, 6.143], [4.484, 2.931, 10.849], [1.759, 3.711, 10.055], [3.227, 8.516, 6.615], [0.909, 1.447, 10.954], [10.393, 6.023, 14.565], [2.279, 10.315, 12.623], [3.613, 6.975, 6.287], [5.334, 3.876, 13.247], [4.959, 5.395, 11.05], [6.135, 9.835, 6.217], [8.354, 6.853, 10.181], [0.512, 7.299, 9.053], [8.618, 8.126, 12.399], [0.296, 9.447, 7.815], [5.799, 5.492, 6.592], [7.734, 7.023, 13.252], [1.417, 9.461, 10.296], [2.35, 0.402, 22.178], [6.185, 9.157, 21.699], [10.254, 7.485, 19.719], [0.981, 0.406, 23.651], [4.969, 7.556, 19.543], [10.187, 2.152, 23.279], [2.349, 7.403, 22.177], [10.187, 9.151, 23.281], [1.296, 1.237, 17.644], [9.184, 3.912, 16.388], [10.101, 9.329, 17.944], [7.356, 0.29, 19.992], [6.23, 7.406, 23.657], [8.783, 7.545, 18.4], [9.042, 0.402, 23.707], [6.207, 5.814, 19.586], [3.462, 2.152, 21.895], [0.92, 5.698, 19.655], [4.644, 5.192, 18.512], [10.237, 0.303, 19.909], [0.982, 7.405, 23.652], [9.041, 3.903, 23.706], [4.934, 9.151, 23.282], [7.598, 7.403, 22.183], [7.453, 5.863, 17.979], [0.934, 5.658, 21.694], [0.817, 10.215, 16.37], [8.71, 2.153, 21.895], [1.805, 5.831, 17.778], [9.646, 2.476, 18.934], [8.282, 3.732, 18.236], [2.349, 3.903, 22.178], [6.146, 9.237, 19.432], [9.041, 7.402, 23.708], [6.23, 0.404, 23.656], [8.71, 5.654, 21.894], [9.418, 0.808, 16.418], [1.052, 1.928, 19.507], [8.712, 9.152, 21.895], [6.23, 3.904, 23.657], [4.934, 5.652, 23.283], [2.198, 9.063, 17.681], [1.809, 3.858, 19.972], [4.934, 2.151, 23.284], [10.771, 5.178, 16.578], [7.45, 7.494, 20.028], [0.935, 9.157, 21.695], [6.184, 5.657, 21.7], [4.94, 10.002, 17.977], [0.981, 3.904, 23.65], [3.789, 3.903, 23.706], [7.578, 9.146, 17.986], [2.259, 7.339, 19.963], [8.8, 0.556, 18.489], [7.268, 4.086, 19.984], [7.599, 0.402, 22.184], [2.261, 0.343, 20.07], [7.344, 2.021, 17.781], [9.913, 5.118, 18.535], [3.79, 0.402, 23.706], [1.026, 9.22, 19.503], [0.934, 2.157, 21.693], [3.463, 9.153, 21.891], [4.263, 7.602, 16.679], [10.186, 5.652, 23.28], [7.598, 3.903, 22.183], [6.183, 2.158, 21.699], [10.291, 2.435, 15.334], [9.751, 7.015, 16.691], [3.788, 7.402, 23.705], [3.541, 6.809, 18.309], [3.462, 5.653, 21.893], [9.916, 10.578, 12.995], [1.247, 3.727, 15.732], [5.069, 2.202, 19.334], [3.182, 9.879, 15.252], [3.772, 9.291, 16.835], [0.381, 5.142, 11.871], [10.562, 8.789, 14.952], [9.799, 4.869, 13.189], [8.138, 7.515, 14.762], [3.754, 3.055, 15.316], [0.987, 0.954, 14.808], [6.637, 0.397, 16.0], [5.853, 5.775, 15.7], [6.501, 1.862, 12.838]]}, "run_times": ["melt and quench of 2 cells with the learned potential PET-MAD, 64 runs (158 atoms): 2,006 to 5,754 s each on 4 vCPUs (AMD EPYC, Intel Xeon).", "r²SCAN relaxation, 123 runs (158 atoms): 98 to 1,261 s each on 16 vCPUs (AMD EPYC, Intel Xeon).", "HSE06 single point, 4 runs (158 atoms): 378 to 661 s each on 16 vCPUs (AMD EPYC, Intel Xeon)."]}